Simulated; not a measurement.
{"formula": "Mg2Cd2TeSe3", "space_group": "C2", "property": "band gap", "method": {"name": "HSE06, without phonons or spin–orbit coupling, but for the values that name the coupling", "program": "dft", "known_error": "In our tests on 150 semiconductors to which it gave 1 to 4 eV, HSE06 missed the measured gap by 0.3 eV on average, and was up to about 1 eV too narrow in ionic ones."}, "notes": ["The change that spin–orbit coupling makes to the gap is from HSE06 made self-consistent with it.", "In our tests on 16 gaps under 4 eV, HSE06 with the coupling was 0.2 eV narrower than measured on average, and it can be 1 eV narrower in an ionic crystal."], "values": {"band_gap_eV": 2.38, "gap_type": "direct", "valence_top_at": "Γ", "conduction_bottom_at": "Γ", "least_direct_gap_eV": 2.38, "band_gap_with_spin_orbit_eV": 2.21, "least_direct_gap_with_spin_orbit_eV": 2.21}, "structure": {"cell": {"a": 13.672, "b": 6.128, "c": 6.129, "beta": 116.44}, "sites": [["Mg", "4c", 0.132, 0, 0.3975], ["Cd", "4c", 0.128, 0.4753, 0.8691], ["Te", "2a", 0, 0.7496, 0], ["Se", "2b", 0, 0.2245, 0.5], ["Se", "4c", 0.25, 0.2359, 0.2595]], "relaxed_in": "r²SCAN+rVV10", "starting_structure": "a calculated one from the Open Quantum Materials Database"}, "ground_state": {"method": "r²SCAN+rVV10", "program": "dft", "energy_above_hull_meV_per_atom": 49, "band_gap_eV": 1.97, "band_gap_with_spin_orbit_eV": 1.82, "magnetic_order": "none"}, "run_times": {"this_property": ["HSE06 single point, 2 runs (8 atoms): 7 s (16 k-points) and 17 s (48 k-points) on 16 vCPUs.", "HSE06+SOC single point (8 atoms, 16 k-points): 61 s on 16 vCPUs (Intel Xeon).", "Together these used 23 vCPU-minutes."]}}